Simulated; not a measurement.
{"formula": "Fe2NiPt6", "space_group": "Fmmm", "property": "magnetic ground state among collinear orders", "method": {"name": "r²SCAN", "program": "dft", "known_error": "On metals of V to Ni other than oxides and halides in our tests, it told rightly whether a magnet has a net moment or is an antiferromagnet in 82 of 96, made strong magnets' net moments 14% too large on average, and gave moments to 13 of 22 that have no magnetic order. Its competing phases and elements may have used any of our builds. Put on one zero, their energies agreed within 0.13 meV per atom in nine of ten, but about one magnetic run in fifty ended in another state."}, "notes": ["The moments are spins alone, and a site's is that within a sphere whose radius is about 0.4 of its atom's shortest bond.", "A label such as Pt1 counts that element's sites, in the structure's order.", "The values with spin–orbit coupling rest on a further run, with no atom moved and the spins started along c. All the others leave it out.", "Moments that are too large can reverse the polarisation's sign, as they do in iron.", "r²SCAN puts the magnetic metals Cr, Fe and Co too low in energy beside many of their compounds, so one that has been made can seem unstable, most of all where that element is among its competing phases.", "In our tests r²SCAN made most magnetic metals' net moments too large, a few by over half. A weak moment can be several times too large, and even a large one may not be real."], "caution": "Some of these results are doubtful; see the notes after them.", "structure": {"cell": {"a": 3.894, "b": 11.232, "c": 11.704}, "sites": [["Fe", "8i", 0, 0, 0.3412], ["Ni", "4a", 0, 0, 0], ["Pt", "8h", 0, 0.3406, 0], ["Pt", "16m", 0, 0.1546, 0.1678]], "relaxed_in": "r²SCAN", "starting_structure": "a calculated one from the Alexandria database"}, "values": {"magnetic_order": "ferromagnetic", "kind_of_order_is_decided_in_this_method": true, "net_moment_μB_per_formula_unit": 9.71, "magnetisation_T": 0.88, "site_moments_μB": {"Fe": 3.45, "Ni": 0.97, "Pt1": 0.36, "Pt2": 0.35}, "spin_polarisation_at_fermi_level_percent": -25, "with_spin_orbit": {"sizes_of_spin_moments_μB": {"Fe": 3.44, "Ni": 1.0, "Pt": 0.4}, "net_spin_moment_μB_per_formula_unit": 9.98}, "without_it_on_the_same_k_points": {"sizes_of_spin_moments_μB": {"Fe": 3.46, "Ni": 1.02, "Pt": 0.42}, "net_spin_moment_μB_per_formula_unit": 10.22}, "list_of_orders": [{"order": "parallel spins", "energy_meV_per_magnetic_atom": 0}, {"order": "spins opposed in none of the Fe–Fe pairs at 2.89 Å, none at 3.73 Å and half at 5.93 Å", "energy_meV_per_magnetic_atom": 18.8}, {"order": "spins opposed in none of the Fe–Fe pairs at 2.89 Å, none at 3.73 Å and all at 5.93 Å", "energy_meV_per_magnetic_atom": 30}, {"order": "spins opposed in all of the Fe–Fe pairs at 2.89 Å, none at 3.73 Å and none at 5.93 Å", "energy_meV_per_magnetic_atom": 71}]}, "ground_state": {"method": "r²SCAN", "program": "dft", "energy_above_hull_meV_per_atom": 1}, "notes_on_the_results": {"notes": ["By their coarse meshes of k-points, the list's energies can be several meV off.", "The polarisation is averaged over about 0.1 eV, and is negative since it favours the minority spin.", "This is the lowest state found from 13 collinear starts. The list's distances and energies, per Fe or Ni atom, are from rougher runs with fewer k-points, on the structure relaxed from parallel spins. With the two compared states relaxed and with the full k-points, the best other state of short period (spins opposed in none of the pairs at 2.89 Å, none at 3.73 Å and all at 5.93 Å) lies 28 meV per Fe or Ni atom higher. An order that turns over less often, as with two layers up and two down, or unevenly, as with one spin in four, lies closer to parallel spins, at +18.8 meV per Fe or Ni atom in the rougher runs, but isn't counted as the best other state. The list leaves out further states, from +82 up."]}}